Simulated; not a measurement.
{"formula": "Y2Mo3O12", "space_group": "P-42_1m", "property": "point defect", "of": {"defect": "Co on Mo's site", "site": ["Mo", "4e", 0.2069, 0.7069, 0.6444]}, "method": {"name": "DD-RSH-CAM supercell at one k-point, with the atoms held where r²SCAN left them after a search in PBEsol, and corrected for its size", "program": "VASP 6.6.1, with our DFT code for the band gap and the permittivities, and pydefect 0.10.1 for the correction", "known_error": "Only four levels of V to Ni in semiconductors were checked, which were 0.5 eV from measured ones on average and up to 1.2."}, "notes": ["VASP then ran DD-RSH-CAM on five of the defect's structures and on the perfect cell, with the atoms held. Those are the states that were stable in r²SCAN or might become so, with any other spin that lay lowest in PBEsol but that neither of the two could hold, and the hybrid hasn't tested any other charge. The valence-band top is the perfect cell's highest level, moved by r²SCAN's step from its k-point to the true top, and the gap of 7.0 eV is DD-RSH-CAM's by our DFT code. DD-RSH-CAM's share of exact exchange falls from 100% at short range to 31% at long range, which is the inverse of the crystal's electronic permittivity, and is half way between at 0.4 Å. Where a band edge is made of d levels whose shell isn't full, DD-RSH-CAM's gap can be far too wide: by 1 to 3 eV in the monoxides from MnO to NiO (Liu et al., 2020, J. Phys.: Condens. Matter 32, 015502). In our tests it is 0.7 eV too wide in TiO₂, whose shell is empty, and in LiCoO₂, whose cobalt has no moment, it is 6.5 eV where HSE06 gives 4.2.", "Where Co has a partly filled d or f shell, its levels are less sure, since its structures and spins come from semilocal functionals, and a hybrid too can misplace such a shell.", "Only the nearest neighbours are listed, so longer bonds may be left out.", "The remaining notes are on the crystal's structure and ground state.", "A real form can lie above another if it is made at high pressure or temperature. DFT can also misrank two forms, as r²SCAN puts rutile above anatase, and hcp Co above bcc.", "In a wide-gap oxide of Ti, V, Nb, Ta, Mo or W, the gap in r²SCAN is typically 0 to 15% below the measured edge of absorption, by our tests."], "caution": "Some of these results are doubtful; see the notes after them.", "structure": {"cell": {"a": 7.366, "c": 10.569}, "sites": [["Y", "4e", 0.1865, 0.6865, 0.2615], ["Mo", "2a", 0, 0, 0], ["Mo", "4e", 0.2069, 0.7069, 0.6444], ["O", "4e", 0.1946, 0.6946, 0.4789], ["O", "4e", 0.3734, 0.8734, 0.6904], ["O", "8f", 0.0045, 0.225, 0.704], ["O", "8f", 0.0407, 0.8095, 0.0967]], "relaxed_in": "r²SCAN", "starting_structure": "a calculated one from the Materials Project"}, "values": {"host_band_gap_eV": 7.05, "stable_charges": [1, 0, -1, -2, -3], "transition_levels": [{"charges": "+1/0", "above_valence_band_eV": 0.84, "below_conduction_band_eV": 6.21}, {"charges": "0/-1", "above_valence_band_eV": 3.09, "below_conduction_band_eV": 3.96}, {"charges": "-1/-2", "above_valence_band_eV": 3.8, "below_conduction_band_eV": 3.25}, {"charges": "-2/-3", "above_valence_band_eV": 4.91, "below_conduction_band_eV": 2.14}]}, "ground_state": {"method": "r²SCAN", "program": "our DFT code", "energy_above_hull_meV_per_atom": 8, "magnetic_order": "none"}, "notes_on_the_results": {"notes": ["Charges from +1 to −4 were calculated, in a supercell of 68 atoms whose images lie 10.4 Å apart. There, at one mean-value k-point, away from Γ, VASP relaxed 28 defect structures with PBEsol, and then, with r²SCAN, the best at each charge that the defect held. A relaxation stops, often at its first step in the second functional, once it is predicted to gain under 4 meV more in the first or 8 meV in the second, and that gain is counted. One that runs out of steps may have up to 50 meV left. The size correction (after Kumagai and Oba) uses a static permittivity of 8.0 to 8.3 by axis. Of two sites it is on the one that is lowest at a charge of −3, by 0.78 eV in PBEsol. Its other charges were started only there, and on another site its levels may differ.", "As the Fermi level rises through the gap, the defect's charge goes from +1 to 0, then −1, then −2, then −3. (+1/0) lies 0.84 eV above the valence-band top and 6.21 eV below the conduction-band bottom. (0/−1) lies 3.09 eV above the valence-band top and 3.96 eV below the conduction-band bottom. (−1/−2) lies 3.80 eV above the valence-band top and 3.25 eV below the conduction-band bottom. (−2/−3) lies 4.91 eV above the valence-band top and 2.14 eV below the conduction-band bottom.", "Counting from the valence-band top, the study from r²SCAN's energies, in HSE06's gap of 5.0 eV, has (+1/0) at 1.43 eV; (0/−1) at 2.16 eV; (−1/−2) at 3.14 eV; (−2/−3) at 4.82 eV. That puts (+1/0) 3.59 eV, (0/−1) 2.86 eV, (−1/−2) 1.89 eV and (−2/−3) 0.20 eV below HSE06's conduction-band bottom.", "At a charge of −3, with four unpaired electrons and 85% of the atoms' spin on one Co, it has 4 O at 1.81 to 1.96 Å, where Mo had 4 O at 1.75 to 1.80 Å. At a charge of −2, with five unpaired electrons and 69% of the atoms' spin on one Co, it has 4 O at 1.77 to 1.89 Å, where Mo had 4 O at 1.75 to 1.80 Å. At a charge of −1, with four unpaired electrons and 62% of the atoms' spin on one Co, it has 4 O at 1.71 to 1.84 Å, where Mo had 4 O at 1.75 to 1.80 Å. At a charge of 0, with three unpaired electrons and 54% of the atoms' spin on one Co, it has 4 O at 1.66 to 1.75 Å, where Mo had 4 O at 1.75 to 1.80 Å. At a charge of +1, with two unpaired electrons and 93% of the atoms' spin on four O, it has 4 O at 1.62 to 1.67 Å, where Mo had 4 O at 1.75 to 1.80 Å.", "At a charge of 0, DD-RSH-CAM leaves a force of 7.2 eV/Å, net of any in the perfect cell, on an atom, so that state might gain up to some tenths of an eV by relaxing.", "In r²SCAN another spin lay about as low at a charge of 0. The hybrid may not have been run with that spin, so such a charge may be more stable than it seems here.", "In the study in r²SCAN, the last electron at a charge of −3 is bound hardly more deeply, if at all, than one that traps itself in the perfect crystal, which gains 0.67 eV with its self-interaction avoided. So it may belong or pass to the host, and that charge may not be stable.", "The remaining notes are on the crystal's structure and ground state.", "The crystal lies 8 meV per atom above another structure of this formula, one built by analogy with a form of Sm₂Mo₃O₁₂, in space group C2/c."]}, "run_times": {"this_property": ["Our DFT code, r²SCAN DFPT permittivity and Born charges with their ground state (34 atoms, 3×3×3 k-mesh, further k-points of its own for the field's response): 30 s on 16 vCPUs (Intel Xeon).", "Our DFT code, RPA@r²SCAN dielectric matrix at one q-point with its ground state (34 atoms, 2 k-points, 2,392 empty bands, 100 eV screening cutoff): 4.2 min on 16 vCPUs (Intel Xeon).", "Our DFT code, DD-RSH-CAM single point (34 atoms, 8 k-points): 2.0 min on 16 vCPUs (Intel Xeon).", "Our DFT code, DD-RSH-CAM's screened stand-in single point with band energies (34 atoms, 8 k-points, bands at 1 k-point): 2.9 min on 16 vCPUs (Intel Xeon).", "Our DFT code, r²SCAN single point (34 atoms, 3×3×3 k-mesh): 24 s on 4 vCPUs (Intel Xeon).", "Our DFT code, HSE06 single point with band energies (34 atoms, 8 k-points, bands at 1 k-point): 2.3 min on 16 vCPUs (Intel Xeon).", "Our DFT code, r²SCAN single point with band energies (34 atoms, 32 k-points, bands at 4 k-points): 42 s on 4 vCPUs (Intel Xeon).", "Our DFT code, r²SCAN DFPT Γ-point phonons, permittivity and Born charges with their ground state (34 atoms, 3×3×3 k-mesh, further k-points of its own for the field's response): 1.7 min on 16 vCPUs (AMD EPYC).", "pydefect, finite-size charge corrections, 32 runs: 2 to 3 s each on 4 vCPUs, summing to 77 s.", "Its runs, timed or not, include those on the perfect crystal, and the semilocal search for the defect's structures."]}}